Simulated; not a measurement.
{"material": "amorphous La₂O₃", "defect": "Sr in place of La", "method": "These results are calculated by density functional theory, in the hybrid HSE06 unless a key names another functional. The film is modelled by 6 periodic cells, with no surface, which were chosen from 9 for a low energy and a wide gap. First the learned potential PET-MAD-S 1.6 quenched them from the melt at about 400 K/ps, with springs to keep hot anions from pairing. r²SCAN then aged each by keeping whichever of over 100 local disturbances lowered it, and r²SCAN+rVV10 relaxed it to zero stress. Plain r²SCAN then relaxed its atoms once more. Each site is a random La atom of a cell. The film only relaxes about the defect, and isn't melted or annealed with it, so an impurity that was there during growth may be bonded otherwise. Our plane-wave PAW DFT code relaxed each charge at fixed volume and spin, first in r²SCAN (500 eV) from distorted starts and from the neighbouring charges' structures, and then in HSE06 (450 eV) from the best of those, at Γ. Spin–orbit coupling and zero-point motion are left out. Charged cells have Kumagai and Oba's correction, and vertical levels that of Gake et al., both in our own code, with the film's dielectric constants from perturbation theory in r²SCAN, at Γ in one to three of its cells.", "known_error": "In our tests, mostly on vacancies, H and main-group guests in oxides and nitrides, a site's thermodynamic level in HSE06 moved by 0.05 eV in VASP at the same structures (root mean square), by 0.2 in a cell four times as large, and by 0.2 with 60% more starts, which moved a mean of six sites by 0.1. Most hardly moved, and a few by 1 eV or more. Those starts moved HSE06's vertical levels by 0.4 eV, and formation energies in both HSE06 and r²SCAN by 0.2, apart from two sites in Si₃N₄. Where we compared them, HSE06's gaps of such cells lay from about 1.5 eV under measured ones (SiO₂ and AlN) to about 1 over (Nb₂O₅), so whether a level near an edge is in a real film's gap isn't settled.", "check_against_measurements": "In HSE06, eleven vertical levels in amorphous oxides were 0.9 eV from measured absorption, photoemission and detrapping energies (root mean square), which misses our bar of 0.6, though an absorption also has the attraction that these leave out. The error in a change was 1.2 eV, against 2.1 for predicting none. HSE06's thermodynamic levels in two silicate glasses failed against redox potentials in melts: under 80% of pairs were in order, and changes were worse than predicting none. A melt compensates each charge and these cells don't, and the errors follow the defect's charge, by about 1 eV for each unit.", "definitions": "A level is the Fermi level at which two relaxed charges are equal in energy, whatever barrier lies between them. A vertical level keeps the atoms of its first charge, and has no attraction between electron and hole. Each method's edges are its own highest filled and lowest empty levels of the same cell with nothing added. They can be tail states, and they and the film's own traps can lie on the miscoordinated atoms that a fast quench leaves. U is the level at which a charge gains an electron less that at which it loses one. It is given only at sites where every carrier is on or beside the defect, and the spin on the Sr changes in both steps with no bond between anions made or broken, so its mean needn't be the difference of the mean levels. A carrier counts as spread if under about half of it lies in a sphere of 15 atoms' volume. So small a cell can't hold a shallow, hydrogen-like state. A state with no unpaired electron is spin-restricted. Each method has its own state of each charge, which is the lowest that it found, except that one with a spread carrier has to be 0.7 eV lower to count, and one with a carrier trapped elsewhere 0.5 eV. Charges that weren't tried can be lower, as the film itself can trap further carriers. A bond is any contact within 0.45 Å of the covalent radii's sum that no third atom bridges at over 80°. Formation energies have the Fermi level at the method's own valence edge, and exchange atoms with fcc Sr and double hcp La. They leave out what the glass itself gained, where undoing the defect shows a gain. If the Sr held all the change, its formal valence would be the charge plus 3. An atom's spin or share is that in its Voronoi cell.", "charges_tried": ["0", "−1"], "site": "3 of 6", "place_angstrom": [8.09, 1.04, 2.44], "bonds_of_the_La_that_was_there_in_r2scan": "O at 2.30, O at 2.41, O at 2.41, O at 2.42, O at 2.43, O at 2.83 Å", "the_host_cells_atoms_by_number_of_bonds_in_r2scan": {"La": {"5": 4, "6": 26, "7": 11, "8": 1}, "O": {"3": 3, "4": 49, "5": 10, "6": 1}}, "structure_before_relaxing_made_from_the_r2scan_host": {"lattice_angstrom": [[12.016, 0.162, -0.108], [0.164, 12.496, -0.089], [-0.107, -0.09, 12.37]], "positions_angstrom": {"La1": [10.42, 8.41, 5.29], "La2": [-0.1, 2.39, 2.33], "La3": [3.98, 11.62, 10.92], "La4": [6.99, 3.82, 8.95], "La5": [6.84, 1.63, 11.67], "La6": [10.46, 0.33, 5.22], "La7": [6.87, 6.96, 11.58], "La8": [8.24, 8.17, 2.29], "La9": [6.95, 2.65, 5.37], "La10": [9.88, 7.03, 9.17], "La11": [1.73, 8.96, 7.64], "La12": [0.61, 5.46, 6.5], "La13": [4.09, 5.59, 7.23], "La14": [5.44, 10.59, 2.0], "La15": [4.31, 4.54, 11.42], "La16": [10.5, 10.83, 1.85], "La17": [5.06, 8.24, 4.88], "La18": [2.74, 5.06, 3.24], "La19": [1.53, 2.1, 5.25], "La20": [10.28, 0.56, 11.14], "La21": [1.36, 2.12, 11.33], "La22": [0.82, 9.83, 11.17], "La23": [10.09, 4.97, 3.71], "La24": [1.81, 8.53, 3.94], "La25": [10.39, 3.1, 8.25], "La26": [7.29, 0.26, 8.06], "La27": [10.23, 10.38, 8.37], "La28": [7.69, 10.49, 11.68], "La29": [0.91, -0.04, 8.38], "La30": [6.61, 9.13, 8.41], "La31": [4.17, 1.62, 1.96], "La32": [3.94, 2.12, 8.11], "La33": [3.46, 7.8, 0.71], "La34": [1.84, 11.6, 1.88], "La35": [6.62, 4.45, 1.97], "La36": [7.77, 6.21, 6.21], "La37": [7.89, 10.69, 4.97], "La38": [4.38, 11.75, 5.57], "La39": [9.56, 4.2, 12.11], "La40": [11.58, 7.22, 1.03], "La41": [1.01, 6.06, 10.17], "O42": [9.82, 9.05, 0.65], "O43": [1.26, 7.61, 11.94], "O44": [11.86, 8.51, 9.18], "O45": [8.92, 2.59, 10.29], "O46": [5.72, 7.41, 7.06], "O47": [6.34, 10.86, 6.94], "O48": [0.58, 9.56, 2.28], "O49": [10.22, 6.06, 5.81], "O50": [6.15, 2.35, 3.12], "O51": [3.91, 8.79, 2.81], "O52": [0.32, 0.38, 3.64], "O53": [2.62, 3.73, 6.58], "O54": [11.26, 2.4, 12.38], "O55": [11.62, 11.53, 9.78], "O56": [3.37, 6.47, 4.98], "O57": [8.02, 0.51, 4.67], "O58": [4.53, 4.22, 9.1], "O59": [2.13, 6.62, 8.14], "O60": [2.72, 0.95, 9.76], "O61": [5.93, 1.59, 9.54], "O62": [8.09, 8.43, 10.17], "O63": [5.25, 2.86, 0.33], "O64": [6.81, 4.64, 11.18], "O65": [5.87, 10.48, 10.16], "O66": [5.72, 10.38, 4.26], "O67": [11.59, 5.16, 8.44], "O68": [8.32, 2.35, 7.31], "O69": [7.88, 10.73, 2.4], "O70": [11.08, 4.86, 1.6], "O71": [0.34, 4.13, 4.52], "O72": [11.8, 1.82, 9.55], "O73": [8.12, 6.11, 1.14], "O74": [1.67, 6.81, 2.33], "O75": [3.26, 9.58, 5.79], "O76": [7.74, 4.77, 4.2], "O77": [6.17, 4.46, 6.73], "O78": [0.59, 7.74, 5.82], "O79": [8.89, 12.37, 12.69], "O80": [10.71, 6.13, 11.22], "O81": [5.46, 1.21, 6.56], "O82": [3.86, 12.18, 3.16], "O83": [8.54, 5.4, 8.36], "O84": [1.99, 4.29, 11.29], "O85": [2.57, 0.61, 6.73], "O86": [9.27, 11.73, 6.82], "O87": [14.35, 10.63, 9.37], "O88": [2.57, 0.74, 0.43], "O89": [5.75, -0.14, 0.42], "O90": [3.02, 10.16, 12.54], "O91": [4.43, 5.47, 1.65], "O92": [7.6, 8.12, 4.58], "O93": [12.02, 11.83, 0.25], "O94": [8.65, 11.66, 9.81], "O95": [4.6, 6.82, 11.29], "O96": [10.21, 10.54, 4.2], "O97": [9.96, 2.22, 3.42], "O98": [6.44, 8.77, 0.72], "O99": [10.35, 7.37, 3.17], "O100": [0.09, 10.6, 7.09], "O101": [2.34, 2.74, 2.95], "O102": [8.15, 2.97, 0.99], "O103": [11.69, 1.76, 6.62], "O104": [8.92, 8.48, 7.31], "Sr105": [8.09, 1.04, 2.44]}}, "gap_in_hse06_ev": 4.67, "gap_in_r2scan_ev": 3.67, "levels": [{"charges": "0/−1", "above_valence_edge_in_hse06_ev": 1.0, "below_conduction_edge_in_hse06_ev": 3.67, "above_valence_edge_in_r2scan_ev": 0.24, "notes_on_hse06": ["Here the spin changes on the atoms beside the Sr, and hardly on the Sr itself."]}], "vertical_levels": [{"from_charge": "0", "to_charge": "−1", "above_valence_edge_in_hse06_ev": 2.68, "below_conduction_edge_in_hse06_ev": 1.99}, {"from_charge": "−1", "to_charge": "0", "above_valence_edge_in_hse06_ev": -0.15, "below_conduction_edge_in_hse06_ev": 4.82, "notes_on_hse06": ["Here it lies within the valence band."]}], "states_in_hse06": [{"charge": "0", "unpaired_electrons": 1, "carriers": "on or beside the defect", "lowest_of_the_charges_tried_at_fermi_levels": "below 1.00 eV", "formation_energy_in_r2scan_ev": 3.46, "bonds_of_the_added_Sr": "O at 2.35, O at 2.46, O at 2.46, O at 2.53, O at 2.54, O at 2.79 Å", "atoms_with_most_spin": [{"atom": "O97", "spin": 0.88, "from_the_added_atom_angstrom": 2.5, "bonds": "La at 2.46, Sr at 2.53, La at 2.63 Å"}], "other_minima": [{"uncorrected_energy_over_this_in_hse06_ev": 0.17, "unpaired_electrons": 1}], "unpaired_electrons_tried_in_either_method": [1], "starts": {"HSE06": 3, "r²SCAN": 11}, "largest_force_ev_per_angstrom": 0.026, "relaxed_positions_of_atoms_that_moved_over_0.15_angstrom": {"La2": [0.21, 2.54, 2.18], "La3": [4.1, 11.51, 10.74], "La6": [10.6, 0.02, 5.4], "La18": [2.88, 5.19, 3.3], "La30": [6.74, 9.08, 8.3], "La31": [4.12, 1.72, 2.09], "La37": [7.85, 10.81, 4.86], "O48": [0.58, 9.75, 2.47], "O52": [0.21, 0.6, 3.63], "O56": [3.49, 6.51, 5.04], "O57": [8.33, 0.58, 4.69], "O65": [5.91, 10.43, 10.01], "O86": [9.19, 11.55, 6.82], "O88": [2.04, 1.31, 0.91], "O89": [5.72, -0.27, 0.22], "O90": [2.98, 10.33, 12.51], "O97": [9.97, 2.49, 3.02], "O100": [0.03, 10.73, 7.01], "O101": [2.51, 2.91, 3.25]}}, {"charge": "−1", "unpaired_electrons": 0, "lowest_of_the_charges_tried_at_fermi_levels": "above 1.00 eV", "formation_energy_in_r2scan_ev": 3.71, "correction_included_in_hse06_ev": 0.13, "bonds_of_the_added_Sr": "O at 2.36, O at 2.38, O at 2.49, O at 2.51, O at 2.59 Å", "unpaired_electrons_tried_in_either_method": [0], "starts": {"HSE06": 2, "r²SCAN": 9}, "largest_force_ev_per_angstrom": 0.016, "relaxed_positions_of_atoms_that_moved_over_0.15_angstrom": {"La2": [0.08, 2.4, 2.29], "La3": [4.06, 11.45, 10.77], "La30": [6.75, 9.11, 8.3], "La31": [4.1, 1.69, 2.08], "O48": [0.55, 9.63, 2.42], "O65": [5.86, 10.3, 10.06], "O88": [2.05, 1.2, 0.92], "O89": [5.71, -0.32, 0.2], "O97": [10.16, 2.36, 3.46], "O101": [2.5, 2.85, 3.25], "Sr105": [8.21, 1.18, 2.41]}}]}